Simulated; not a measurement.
{"formula": "K3CdZn2F9", "space_group": "P-3m1", "property": "electric field gradients and quadrupole couplings", "method": {"name": "r²SCAN", "program": "dft", "known_error": "In our tests on 74 crystals, 83 quadrupole couplings of various elements lay typically 10% from the measured ones, and within 25% four times in five, though small ones can be far off."}, "notes": ["The gradients are for atoms at rest. Vzz is the tensor's principal value of largest size. A coupling is the size of eQVzz/h, for the isotope's tabulated quadrupole moment Q (Stone, IAEA, INDC(NDS)-0833, 2021). A site's number counts its element's sites in the structure's order.", "The remaining notes are on the crystal's structure and ground state.", "The gap of a halide in r²SCAN is typically 25 to 35% too narrow, by our tests."], "structure": {"cell": {"a": 5.863, "c": 7.229}, "sites": [["K", "1a", 0, 0, 0], ["K", "2d", "1/3", "2/3", 0.3271], ["Cd", "1b", 0, 0, 0.5], ["Zn", "2d", "1/3", "2/3", 0.8439], ["F", "3e", 0.5, 0, 0], ["F", "6i", 0.1736, 0.8264, 0.6802]], "relaxed_in": "r²SCAN", "starting_structure": "a calculated one from the Alexandria database"}, "values": {"sites": {"K1": {"Vzz_1e21_V_per_m2": 0.22, "asymmetry": 0.0, "isotope": "39K", "quadrupole_coupling_size_MHz": 0.315, "highest_NQR_line_MHz": 0.158}, "K2": {"Vzz_1e21_V_per_m2": 0.023, "asymmetry": 0.0, "isotope": "39K", "quadrupole_coupling_size_MHz": 0.033, "highest_NQR_line_MHz": 0.017}, "Cd": {"Vzz_1e21_V_per_m2": -1.6, "asymmetry": 0.0}, "Zn": {"Vzz_1e21_V_per_m2": 0.22, "asymmetry": 0.0, "Vzz_axis": "along c", "isotope": "67Zn", "quadrupole_coupling_size_MHz": 0.663, "highest_NQR_line_MHz": 0.199}, "F1": {"Vzz_1e21_V_per_m2": 9.16, "asymmetry": 0.01}, "F2": {"Vzz_1e21_V_per_m2": 8.4, "asymmetry": 0.01}}}, "ground_state": {"method": "r²SCAN", "program": "dft", "energy_above_hull_meV_per_atom": 9, "magnetic_order": "none"}, "run_times": {"this_property": ["r²SCAN single point with electric field gradients (15 atoms, 240 k-points): 24 s on 4 vCPUs (Intel Xeon)."]}}